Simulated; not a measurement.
{"formula": "Ta3AlB4", "space_group": "Pmmm", "property": "relaxed structure and formation energy", "method": {"name": "r²SCAN", "program": "dft", "known_error": "On alloys and other crystals with few anions or none in our tests, it missed measured formation enthalpies by 0.05 eV per atom and volumes by 1.5% on average. Its competing phases and elements may have used any of our builds. Put on one zero, their energies agreed within 0.13 meV per atom in nine of ten, but about one magnetic run in fifty ended in another state."}, "notes": ["A learned potential took the relaxation's first steps, and DFT finished it. No distortion of lower symmetry was looked for, except any that an order of spins or orbitals brings, so the crystal may be unstable against one.", "The values with spin–orbit coupling rest on a further run, with no atom moved. All the others leave it out.", "The hull is built from a list of measured and predicted phases of these elements, in the same method. Most of those were relaxed by a learned potential and then loosely by DFT, which in a few left the potential's cell as it was.", "In our tests the cohesive energies of 22 transition metals missed by 0.4 eV per atom on average, and a compound carries its elements' errors in proportion.", "The states at the Fermi level are averaged over about 0.1 eV.", "A label such as Ta1 counts that element's sites, in the structure's order.", "The formation energy is relative to bcc Ta, fcc Al and α-rhombohedral B.", "Our list of phases has no other structure of this formula, so none was compared."], "values": {"formation_energy_eV_per_atom": -0.632, "energy_above_hull_meV_per_atom": 97, "cohesive_energy_eV_per_atom": 7.16, "band_gap_eV": 0.0, "states_at_fermi_level_per_eV_per_atom": 0.44, "unenhanced_sommerfeld_coefficient_mJ_per_K2_per_mol_of_atoms": 1.04, "density_g_per_cm3": 11.75, "volume_Å3_per_atom": 10.83, "magnetic_order": "none", "formation_energy_with_spin_orbit_eV_per_atom": -0.635, "band_gap_with_spin_orbit_eV": 0.0, "states_at_fermi_level_with_spin_orbit_per_eV_per_atom": 0.43, "dimensions_of_bonding": 3, "is_polar": false, "nearest_neighbours_Å": {"B–B": 1.81, "Ta–B": 2.36, "Al–B": 2.4}, "neighbours": {"Ta1": "12 B (8 at 2.44 and 4 at 2.47 Å) and 8 Ta (4 at 3.03, 2 at 3.10 and 2 at 3.29 Å)", "Ta2": "6 B (2 at 2.36 and 4 at 2.38 Å), 4 Al at 2.79 Å and 7 Ta (2 at 3.03, 2 at 3.10 and 3 at 3.29 Å)", "Al": "2 B at 2.40 Å (180° apart), 8 Ta at 2.79 Å and 2 Al at 3.10 Å", "B1": "2 B at 1.81 Å (118° apart), 6 Ta (4 at 2.38 and 2 at 2.47 Å) and 1 Al at 2.40 Å", "B2": "3 B (2 at 1.81 and 1 at 1.83 Å) and 6 Ta (2 at 2.36 and 4 at 2.44 Å)"}, "lowest_mixture_of_other_formulas": [{"formula": "Ta3B4", "space_group": "Immm", "share_of_atoms": 0.656, "formation_energy_eV_per_atom": -0.827, "structure_is_from": "the Materials Project"}, {"formula": "Ta5B12", "space_group": "R-3m", "share_of_atoms": 0.177, "formation_energy_eV_per_atom": -0.711, "structure_is_from": "our own calculations"}, {"formula": "TaAl3", "space_group": "I4/mmm", "share_of_atoms": 0.167, "formation_energy_eV_per_atom": -0.369, "structure_is_from": "the Materials Project"}], "energy_above_that_mixture_meV_per_atom": 97}, "structure": {"cell": {"a": 3.102, "b": 3.285, "c": 8.503}, "sites": [["Ta", "1a", 0, 0, 0], ["Ta", "2s", 0.5, 0, 0.3068], ["Al", "1g", 0, 0.5, 0.5], ["B", "2r", 0, 0.5, 0.2173], ["B", "2t", 0.5, 0.5, 0.1079]], "relaxed_in": "r²SCAN", "before_relaxation": {"source": "a calculated one from the Open Quantum Materials Database", "space_group": "Pmmm", "cell": {"a": 3.11, "b": 3.299, "c": 8.546}, "sites": [["Ta", "1a", 0, 0, 0], ["Ta", "2s", 0.5, 0, 0.3071], ["Al", "1g", 0, 0.5, 0.5], ["B", "2r", 0, 0.5, 0.2168], ["B", "2t", 0.5, 0.5, 0.1079]]}}, "notes_on_the_results": {"notes": ["No lower state came from starting with parallel or opposed spins."]}, "run_times": {"relaxation_and_ground_state": ["The learned potential PET-MAD, first guess at the structure, which DFT may not use (8 atoms): 19 s on 4 vCPUs (AMD EPYC).", "r²SCAN single point, 9 runs (8 atoms): from 10 s (378 k-points, light settings) to 21 s (378 k-points, spin-polarised, light settings) on 4 vCPUs (Intel Xeon), summing to 2.3 min.", "r²SCAN single point, 4 runs (16 atoms, spin-polarised, light settings): from 6 s (192 k-points) to 15 s (216 k-points) on 16 vCPUs, summing to 49 s.", "r²SCAN relaxation, 2 runs (8 atoms, 5 steps): 5 s (432 k-points) and 6 s (968 k-points) on 16 vCPUs (AMD EPYC).", "r²SCAN single point with band energies (8 atoms, 528 k-points, bands at 438 k-points): 4 s on 16 vCPUs (AMD EPYC).", "r²SCAN single point with density of states (8 atoms, 200 k-points, 1,600-point k-mesh for the density of states): 20 s on 4 vCPUs (Intel Xeon).", "r²SCAN+SOC single point with density of states (8 atoms, 200 k-points, 1,600-point k-mesh for the density of states): 15 s on 16 vCPUs (Intel Xeon).", "Together these used 33 vCPU-minutes."]}}